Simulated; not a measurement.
{"formula": "Mg3RhCu2In3", "space_group": "P-62m", "property": "optical response and colour of a metal", "method": {"name": "r²SCAN", "program": "dft", "known_error": "In our tests on 21 metals, its reflectance near 633 nm missed the measured one by 4 percentage points in the median, but by 19 to 28 in copper, TiN and AuAl₂, and in an earlier test by 38 in VN."}, "notes": ["The spectrum is that of independent particles, without local fields or spin–orbit coupling. The free electrons' damping isn't calculated, but taken as 0.1 eV. The transitions between bands are smeared by 0.1 eV, and their lifetimes, which would smooth peaks and dips, are left out.", "A reflectance is a flat surface's at normal incidence, and the colour is that of its mirror reflection in daylight. They and ε are means over polarisations. The film is free-standing and has that mean ε, and the sunlight is AM1.5G. The sphere is far smaller than the wavelength, and a value for a range is a mean over photon energy. The dip is the lowest clear local minimum from 390 to 750 nm, and its place is only rough.", "r²SCAN puts the filled d bands of Cu too high, so any transitions from them begin too low, in a true metal by some tenths of an eV.", "The lowest plasmon is taken as the first energy at which ε₁ rises through zero with an ε₂ under 2, or under 5 if that zero is sharp. The strongest peak of energy loss can lie far higher. Over 8 eV ε₁ often grazes zero, so the plasmon can be many eV wide, and another zero could have counted. Its energy hasn't been tested against measurement."], "values": {"unscreened_plasma_energy_of_free_electrons_eV": 5.2, "least_unscreened_plasma_energy_over_polarisations_eV": 4.55, "polarisation_of_plasmon_and_onset": "across c", "lowest_plasmon_eV": 12.37, "interband_onset_eV": null, "reflectance_percent": {"450 nm": 67, "550 nm": 64, "633 nm": 65, "650 nm": 68}, "permittivity_at_633_nm": {"ε1": -14, "ε2": 16}, "dip_in_reflectance": {"wavelength_nm": 600, "reflectance_percent": 63}, "interband_ε2": {"0.5 eV": 100, "0.75 eV": 101, "1 eV": 68, "1.25 eV": 45, "1.5 eV": 27, "2 eV": 16, "3 eV": 12, "5 eV": 4.2}, "plasmonic_quality_−ε1/ε2_at_633_nm": 0.84, "colour_CIELAB": {"L*": 84, "a*": 0, "b*": -2, "C*": 2}, "sunlight_absorbed_by_an_opaque_piece_percent": 27, "daylight_through_a_10_nm_film_percent": 23, "width_of_hyperbolic_range_eV": 0.0, "absorption_of_a_small_sphere_in_water_um2_per_um3": {"400 to 700 nm": 13, "700 to 1350 nm": 2.9}, "mean_interband_ε2_from_800_to_2500_nm": 67}, "structure": {"cell": {"a": 7.649, "c": 3.182}, "sites": [["Mg", "3f", 0.2744, 0, 0], ["Rh", "1b", 0, 0, 0.5], ["Cu", "2c", "1/3", "2/3", 0], ["In", "3g", 0.6238, 0, 0.5]], "relaxed_in": "r²SCAN", "starting_structure": "a calculated one from the Alexandria database"}, "ground_state": {"method": "r²SCAN", "program": "dft", "energy_above_hull_meV_per_atom": 80, "magnetic_order": "none"}, "notes_on_the_results": {"notes": ["The free electrons' plasma energy is 5.20 eV (5.5 across c and 4.6 along c). The plasmon is given for light polarised across c, where the crystal conducts best. With the transitions between bands, the lowest plasmon lies at 12.37 eV, where that polarisation's ε₁ rises through zero and ε₂, with the free electrons' part, is 0.71.", "For light polarised across c, the ε₂ of the transitions between bands is already over 1 at 0.3 eV, the lowest energy that is looked at, so no onset is given. A clear window, in which it stays under 1 just above the plasmon, is looked for only where the plasmon lies under 5 eV.", "At 633 nm, by axis, ε is −5.3 + 13i across c and −31 + 23i along c. Depending on the polarisation, it reflects 57% across c and 82% along c, a contrast of 25 points.", "The absorption of a small sphere of it in water has no strong, clear peak between 0.5 and 5 eV, but rises to 115 μm² per μm³ by 5 eV. The sphere's plasmon needs ε₁ near −3.5 and a small ε₂.", "From 0.53 eV to 0.75 eV, ε₁ is negative for one polarisation and positive for another. But to count as hyperbolic it has to be larger in size than ε₂ in both, and no such range is 0.05 eV wide. Within that stretch it comes nearest at 0.60 eV, where ε is −48 + 107i across c and 13 + 123i along c."]}, "run_times": {"this_property": ["r²SCAN single point with independent-particle optics (9 atoms, 504 k-points, 118 bands, k·p interpolation between the k-points): 2.1 min on 4 vCPUs (AMD EPYC)."]}}